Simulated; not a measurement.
{"property": "adsorption energy", "adsorbate": "Hf(OiPr)4", "adsorbate_name": "tetraisopropoxohafnium", "adsorbate_formula": "C12H28HfO4", "surface": "amorphous SiO₂ with 4.1 OH per nm²", "series": ["Adsorption of compounds of Hf on amorphous SiO₂ with 4.1 OH per nm², changing the ligands", "Adsorption of Hf(OiPr)4 on hydroxylated amorphous oxides, changing the oxide", "Adsorption of Hf(OiPr)4 on the metals, nitrides and oxides that meet in selective deposition, changing the surface", "Adsorption of Hf(OiPr)4 on amorphous SiO₂, changing how the surface is ended"], "definition": "The energy of the slab with one adsorbate, less those of the relaxed clean slab and the free adsorbate, so that a negative one means binding. It has no zero-point, thermal or spin–orbit term.", "method": "Plane-wave PAW DFT, with a dipole correction and Gaussian smearing of 0.01 eV, extrapolated to none. r²SCAN+rVV10 relaxed the slabs at a cutoff of 570 eV with the Γ point. rev-vdW-DF2, RPBE-D3, HSE06-D3 and ωB97M-V are self-consistent single points on those structures, at 510 eV (570 for ωB97M-V). D3 is the dftd3 library's, with zero damping for RPBE and Becke–Johnson damping for HSE06. The free adsorbate is in a box, at Γ, relaxed from a conformer that the learned potential OrbMol chose. The DFT code's cutoffs are the middle of a smooth edge, and its single points have its search for lower electronic states. The slab's runs have no spin, and that with the adsorbate was tested for a magnetic state.", "slab": "The slab was cut from a glass that the learned potential PET-MAD-S 1.6 quenched from the melt, and that r²SCAN+rVV10 relaxed to zero stress. Its lower part is held, and the cut bonds there are capped with H or OH. That potential chose which silanols to condense, and annealed the top, and r²SCAN+rVV10 then chose among several forms. The cell holds 2 copies of that patch, and the counts and areas in its description are for one. Its cell has 120 O, 58 Si and 24 H, and one adsorbate on one side, which is 0.34 per nm².", "search": "The learned potential PET-MAD with D3 and another learned potential proposed poses from 240 starts and 48 further moves. DFT took a few steps in 10 trials, and went on to relax 5. The search was for the whole molecule, and didn't look for its reactions, whose products may lie much lower. Starts were put in contact, so a barrier may lie between the gas and a structure here.", "known_errors": "Against 14 measured energies of small molecules on hydroxylated silica, r²SCAN+rVV10 failed our check. It missed them by 0.51 eV on average (95% of their mean), mostly binding too strongly, and changes between like cases by 0.30 eV (326%). The other methods' errors in the energies were 83% in rev-vdW-DF2, 78% in RPBE-D3, 101% in HSE06-D3 and 93% in ωB97M-V. All but one of those cases set a powder against the best site of a small patch of glass, which has deep hollows and strained Si. They leave out additions across a Si–O bond, by a rule made after the first results. On quartz, the one crystal, r²SCAN+rVV10's error was 5%. None of those adsorbates had Hf. In 76 adsorptions of molecules on silicon and, less often, its oxide and nitride, mostly weak ones, the mean differences from our values corrected to CCSD(T) were 8% (0.05 eV) for r²SCAN+rVV10, 10% for rev-vdW-DF2, 12% for ωB97M-V, 15% for RPBE-D3 and 17% for HSE06-D3. In 70 random cases, two searches that were at least as thorough as this one differed by over 0.05 eV in five (by up to 1.2 eV, or about 50%), and in a sixth only one of them found a minimum with the molecule whole. So a lower structure is missed in a few per cent or more. In 25 cases, 1.3 to 2 times the area moved the energy by 0.02 eV on average (1%), and 0.19 at most. In 27 cases on nine crystalline faces, a slab half as thick again moved it by 0.01 eV on average (1%) and 0.08 at most, but on rutile TiO₂(110) the thickness moved it by up to 0.3 eV (12%). ", "notes": ["This is one patch of 1.5 nm² of one glass, whose sites differ from each other and from other patches'. It has strained small rings, and hollows about 5 Å deep.", "The energies count from a single molecule, but its vapour can be largely dimers or larger clusters, from which it would bind less strongly.", "The energies here count from a higher, metastable form."], "adsorption_energy_eV": {"r²SCAN+rVV10": -1.6, "rev-vdW-DF2": -1.44, "RPBE-D3": -1.38, "HSE06-D3": -1.63, "ωB97M-V": -1.59}, "agreement": "The 5 functionals agree on the sign. They span 0.25 eV, or 16% of r²SCAN+rVV10's value.", "lower_product_from_another_start": {"about": "So in r²SCAN+rVV10 the whole adsorbate is at best metastable. The barrier to this wasn't calculated and may be high, and other products may lie lower.", "binding": "It is split into C9H21HfO3 (bonded to the surface's O) and C3H7O (bonded to the surface's Si). Within the adsorbate 1 Hf–O bond opened. Within the slab 1 Si–O bond opened.", "energy_from_the_same_zero_eV": {"r²SCAN+rVV10": -1.93, "rev-vdW-DF2": -1.57, "RPBE-D3": -1.45, "HSE06-D3": -1.91, "ωB97M-V": -2.06}}, "log10_of_the_desorption_rate_per_s": {"about": "Only an estimate, which takes the binding energy for the barrier. Its prefactor of 1e16 per second is assumed, and could be off by two or three powers of ten. Each 0.1 eV of error in the energy is about another, and r²SCAN+rVV10 mostly binds too strongly, so the true rate is probably higher, and may lie outside the range. A reaction may come first.", "150 °C": {"r²SCAN+rVV10": -3, "range_over_the_functionals": [-3, 0]}, "300 °C": {"r²SCAN+rVV10": 2, "range_over_the_functionals": [2, 4]}}, "in_r²SCAN+rVV10": {"geometry": {"about": "A bond here is a distance within 0.4 Å of the sum of two covalent radii, or 0.3 Å with H.", "binding": "Its Hf is bonded to 1 O of the surface. It accepts 2 hydrogen bonds.", "bonds_to_the_surface": {"adsorbate Hf (which had bonds to 4 O) to surface O (which had bonds to 1 H and 1 Si)": {"ang": [2.42], "bond_index_ICOBI": [0.22]}}, "hydrogen_bonds_ang": [{"surface O–H···O": 1.57}, {"surface O–H···O": 1.67}], "height_of_its_lowest_C_over_the_outermost_O_ang": -0.55, "its_most_changed_bonds_free_and_adsorbed_ang": {"Hf–O": [[1.92, 2.007], [1.922, 2.003], [1.919, 1.906], [1.92, 1.912]], "C–O": [[1.404, 1.431], [1.405, 1.424], [1.404, 1.419], [1.404, 1.408]]}, "largest_move_in_the_slab_but_for_H_ang": {"O": 0.11}, "shortest_distance_to_its_periodic_images_ang": 9.31}, "parts_of_the_energy_eV": {"straining_the_slab": 0.21, "straining_the_adsorbate": 0.42, "joining_the_two_in_those_shapes": -2.23}, "rVV10's_term_within_the_whole_eV": -0.68, "bader_charges_e": {"net_on_the_adsorbate's_atoms": 0.08, "at_its_closest_bonds_before_and_after": {"adsorbate Hf (which had bonds to 4 O)": [2.64, 2.65], "surface O (which had bonds to 1 H and 1 Si)": [-1.44, -1.51]}}, "dipole_of_the_free_adsorbate_debye": 0.11, "shift_of_the_vacuum_level_on_adsorption_eV": -0.19, "other_relaxed_structures": [{"binding": "No atom of it is within bonding distance of the surface. It accepts 2 hydrogen bonds.", "energy_from_the_same_zero_eV": -1.5}], "structure": {"about": "In Å, from the slab's nearest atom, with z along the outward normal.", "cell_ang": [[16.904, 0.0, 0.0], [-0.008, 17.164, 0.0], [0.0, 0.0, 35.0]], "adsorbate": ["Hf -1.71 -1.92 1.70", "C -4.62 -5.01 2.48", "C -3.17 -4.58 2.64", "C -2.20 -5.72 2.41", "O -2.91 -3.53 1.71", "H -4.87 -5.79 3.21", "H -4.78 -5.42 1.48", "H -5.29 -4.17 2.63", "H -3.02 -4.18 3.65", "H -2.30 -6.10 1.39", "H -2.38 -6.53 3.11", "H -1.17 -5.37 2.55", "C 1.96 -2.17 -0.31", "C 0.47 -2.40 -0.46", "C 0.09 -3.84 -0.17", "O -0.24 -1.50 0.40", "H 2.22 -1.12 -0.44", "H 2.52 -2.75 -1.04", "H 2.28 -2.48 0.69", "H 0.17 -2.16 -1.49", "H -0.98 -4.02 -0.32", "H 0.34 -4.10 0.86", "H 0.63 -4.53 -0.82", "C 1.49 -2.98 3.80", "C 0.13 -2.60 4.35", "C 0.20 -1.36 5.23", "O -0.77 -2.37 3.29", "H 1.89 -2.16 3.19", "H 1.41 -3.87 3.17", "H 2.20 -3.19 4.60", "H -0.26 -3.43 4.95", "H 0.57 -0.51 4.65", "H -0.79 -1.11 5.62", "H 0.87 -1.52 6.07", "C -3.19 0.49 4.27", "C -3.60 0.42 2.82", "C -4.94 -0.27 2.63", "O -2.61 -0.27 2.07", "H -2.20 0.95 4.37", "H -3.14 -0.52 4.70", "H -3.90 1.07 4.85", "H -3.66 1.43 2.40", "H -5.19 -0.32 1.57", "H -5.73 0.28 3.14", "H -4.91 -1.28 3.03"], "nearest_atoms_of_the_slab": ["H 0.00 0.00 0.00", "H -3.40 -2.97 0.21", "O -3.04 -2.21 -0.31", "O 1.40 -1.39 -3.49", "O -4.46 2.03 0.08", "O 0.03 0.99 -0.22", "H -3.58 2.43 -0.03", "O 3.43 0.26 -2.40", "O -5.90 -6.63 -0.66", "O -0.34 -3.42 -3.86", "O -3.16 -6.91 -1.20", "O -4.68 -0.32 -1.25", "Si 0.20 -1.98 -4.43", "O 1.81 -7.29 -1.13", "O -1.31 -5.77 -2.81", "O 2.54 1.91 -0.64", "Si 2.12 0.08 -3.35", "Si -5.03 1.29 -1.21", "Si 1.00 1.79 -1.20", "O -2.69 -1.15 -2.67", "H -1.48 2.00 -0.17", "O -0.71 -7.71 -1.14", "O 1.05 1.12 -2.71", "O -6.64 1.28 -1.13", "Si 3.76 1.72 -1.71", "O -0.96 -0.85 -4.53", "Si -4.69 -6.85 -1.72", "O -2.02 2.77 -0.47"]}}, "orbital_levels_from_the_vacuum_eV": {"about": "A thin slab's edges differ from a thick crystal's, and may be those of either face. An empty level within 1.2 eV of the vacuum is left out.", "r²SCAN+rVV10": {"clean_slab_over_the_whole_zone": {"highest_filled": -8.15, "lowest_empty": -1.93}, "free_adsorbate": {"highest_filled": -6.18}, "with_the_adsorbate_on_the_mesh": {"highest_filled": -6.44, "lowest_empty": -1.74, "shares_of_those_on_the_adsorbate": [0.99, 0.03]}}, "HSE06": {"clean_slab_over_the_whole_zone": {"highest_filled": -9.09, "lowest_empty": -1.75}, "free_adsorbate": {"highest_filled": -6.97}, "with_the_adsorbate_on_the_mesh": {"highest_filled": -7.22, "lowest_empty": -1.54, "shares_of_those_on_the_adsorbate": [0.99, 0.03]}}}, "runs_below": "They are those on the slab with its adsorbate, and any that ran out of memory. The references' had like inputs, and are left out with their warnings. The first steps were stopped after six on purpose, which the DFT code can call a failure.", "run_times": ["relaxations with a learned potential, and not DFT (247 atoms): 107 s on one shared H100.", "search for poses with the learned potential PET-MAD-S 1.6.0 and D3 (247 atoms): 4,898 s on 16 vCPUs (AMD EPYC).", "run in the DFT code that needed more memory, 11 runs: 46 to 129 s each on 8 vCPUs (AMD EPYC, Intel Xeon).", "r²SCAN+rVV10 first steps from several poses in the DFT code, 3 runs (247 atoms): 358 to 758 s each on 16 vCPUs (AMD EPYC).", "r²SCAN+rVV10 relaxation, 5 runs (247 atoms): 431 to 1,460 s each on 16 vCPUs (AMD EPYC, Intel Xeon).", "run in the DFT code that needed more memory, 4 runs: 362 to 388 s each on 16 vCPUs (AMD EPYC, Intel Xeon).", "r²SCAN+rVV10 single point, 4 runs (247 atoms): 210 to 426 s each on 32 vCPUs (AMD EPYC, Intel Xeon).", "rev-vdW-DF2 and RPBE single points, 2 runs (247 atoms): 84 to 102 s each on 16 vCPUs (AMD EPYC).", "HSE06 single point, 2 runs (247 atoms): 23 to 26 s each on one H200.", "ωB97M-V single point (247 atoms): 76 s on one H100.", "ωB97M-V single point (247 atoms): 107 s on one H200."]}